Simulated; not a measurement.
{"formula": "Hf2ZrNi2Pd2P4", "space_group": "Pm", "property": "optical response and colour of a metal", "method": {"name": "r²SCAN", "program": "dft", "known_error": "In our tests on 21 metals, its reflectance near 633 nm missed the measured one by 4 percentage points in the median, but by 19 to 28 in copper, TiN and AuAl₂, and in an earlier test by 38 in VN."}, "notes": ["The spectrum is that of independent particles, without local fields or spin–orbit coupling. The free electrons' damping isn't calculated, but taken as 0.1 eV. The transitions between bands are smeared by 0.1 eV, and their lifetimes, which would smooth peaks and dips, are left out.", "A reflectance is a flat surface's at normal incidence, and the colour is that of its mirror reflection in daylight. They and ε are means over polarisations. The film is free-standing and has that mean ε, and the sunlight is AM1.5G. The sphere is far smaller than the wavelength, and a value for a range is a mean over photon energy."], "caution": "Some of these results are doubtful; see the notes after them.", "structure": {"cell": {"a": 6.408, "b": 3.742, "c": 7.154, "beta": 91.22}, "sites": [["Hf", "1a", 0, 0, 0], ["Hf", "1b", 0.4489, 0.5, 0.5287], ["Zr", "1a", 0.5057, 0, 0.1506], ["Ni", "1a", 0.6108, 0, 0.78], ["Ni", "1b", 0.348, 0.5, 0.8936], ["Pd", "1a", 0.1202, 0, 0.4101], ["Pd", "1b", 0.8247, 0.5, 0.2789], ["P", "1a", 0.2423, 0, 0.7293], ["P", "1a", 0.7282, 0, 0.4816], ["P", "1b", 0.2179, 0.5, 0.1964], ["P", "1b", 0.7139, 0.5, 0.937]], "relaxed_in": "r²SCAN", "starting_structure": "a calculated one from the Open Quantum Materials Database"}, "values": {"unscreened_plasma_energy_of_free_electrons_eV": null, "polarisation_of_plasmon_and_onset": "none, as they are those of the mean ε", "lowest_plasmon_eV": null, "interband_onset_eV": null, "reflectance_percent": {"450 nm": 46, "550 nm": 48, "633 nm": 51, "650 nm": 51}, "permittivity_at_633_nm": {"ε1": 7.8, "ε2": 22}, "interband_ε2": {"0.5 eV": 19, "0.75 eV": 20, "1 eV": 30, "1.25 eV": 25, "1.5 eV": 21, "2 eV": 22, "3 eV": 14, "5 eV": 9.0}, "colour_CIELAB": {"L*": 75, "a*": 1, "b*": 2, "C*": 2}, "sunlight_absorbed_by_an_opaque_piece_percent": 49, "daylight_through_a_10_nm_film_percent": 23, "width_of_hyperbolic_range_eV": 0.0, "absorption_of_a_small_sphere_in_water_um2_per_um3": {"400 to 700 nm": 13, "700 to 1350 nm": 3.8}, "mean_interband_ε2_from_800_to_2500_nm": 24}, "ground_state": {"method": "r²SCAN", "program": "dft", "energy_above_hull_meV_per_atom": 46, "magnetic_order": "none"}, "notes_on_the_results": {"notes": ["In this method it is a semimetal, whose few free carriers depend on how the Fermi level is smeared. Their plasma energy comes out about 1.2 eV (1.4 at 34° from a, 1.2 along b and 1.0 at 35° from c), which is too rough to count as a value, and the plasmon gets none either.", "Up to 8 eV, the mean ε₂ of the transitions between bands has a local peak of 30 at 1.0 eV. It is already over 1 at 0.3 eV, the lowest energy that is looked at, so no onset is given.", "At 633 nm, depending on the polarisation, the reflectance runs from 47 to 55%, a contrast of 8 points.", "The absorption of a small sphere of it in water has no strong, clear peak between 0.5 and 5 eV, but rises to 44 μm² per μm³ by 5 eV. The sphere's plasmon needs ε₁ near −3.5 and a small ε₂.", "From 5.76 eV to 7.68 eV, ε₁ is negative for one polarisation and positive for another, and that is the widest of several such stretches. But to count as hyperbolic it has to be larger in size than ε₂ in both, and no such range is 0.05 eV wide. Within that stretch it comes nearest at 7.05 eV, where ε is −0.63 + 7.4i along b and 0.58 + 6.9i at 40° from c."]}, "run_times": {"this_property": ["r²SCAN single point with independent-particle optics (11 atoms, 336 k-points, 84-point k-mesh for the optics, 166 bands, k·p interpolation between the k-points): 60 s on 16 vCPUs (AMD EPYC)."]}}